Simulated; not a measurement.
{"formula": "ScZrRuZn", "space_group": "P4mm", "property": "orbital make-up of the electronic states", "method": {"name": "r²SCAN, with Löwdin's projections of the states", "program": "our DFT code", "known_error": "In our tests on 61 crystals, our DFT code and VASP agreed within 0.05 eV on a centre and 1 point on a share nine times in ten, but another choice of orbitals often changes a share by 10 to 60% of itself, and typically moves a centre by 0.1 eV, or by 0.3 for an early metal's d and 0.7 for a metal's p."}, "notes": ["Our DFT code projects the states on free atoms' orbitals, made orthogonal by Löwdin's method, and our own script averages over energy, so counts and shares are approximate.", "A shell's centre is the mean energy of the middle 80% of its filled states, over all its element's atoms, and its marks are the means around their 10% and 90% points. Its count includes its share of the bonds, so a formally empty shell has one too.", "In our tests against measurement (in arXiv:1505.05245 and arXiv:2007.11150), r²SCAN put the d states of Zn and Cd 1.6 to 3.2 eV too high.", "Energies are from the Fermi level, and states are counted down to −12 eV, or −17 for Sc 3d, Zr 4d and Zn 3d. A shell may have gaps between its marks, so its centre is a mean and needn't be a level. Weight in a distant band can pull a mark far out, and the centre too.", "Densities of states are of both spins, and are converged to about 5%, except beside narrow peaks and in dips. Those at the Fermi level are averaged over about 0.1 eV, so beside a steep edge they take in its tail.", "The rest of the states lies in shells that aren't named, such as most elements' outer s, or in no orbital, as between the atoms. Most metals' empty p shells aren't projected on, so their neighbours' counts and shares take in part of that weight.", "The d shell of Sc is wide enough to take in part of the neighbours' states, so its weight in the filled states and at the Fermi level can be too high."], "values": {"filled_shells": {"Sc 3d": {"electrons_per_atom": 1.9, "centre_eV": -1.87, "lower_mark_eV": -4.1, "upper_mark_eV": -0.3}, "Zr 4d": {"electrons_per_atom": 3.2, "centre_eV": -2.26, "lower_mark_eV": -4.4, "upper_mark_eV": -0.4}, "Ru 4d": {"electrons_per_atom": 7.4, "centre_eV": -2.44, "lower_mark_eV": -3.6, "upper_mark_eV": -1.3}, "Zn 3d": {"electrons_per_atom": 9.9, "centre_eV": -7.19, "lower_mark_eV": -7.3, "upper_mark_eV": -7.1}}, "states_at_the_fermi_level_per_eV_per_atom": 0.66, "mean_states_per_eV_per_atom_in_ranges_from_the_fermi_level": {"−1.5 to 0 eV": 0.59, "−0.3 to 0 eV": 0.6, "0 to 0.3 eV": 0.58, "0 to 1.5 eV": 0.65}, "shares_at_the_fermi_level_percent": {"Zr 4d": 44, "Sc 3d": 23, "Ru 4d": 10, "Zn 3d": 1, "the rest": 22}, "states_at_the_fermi_level_per_eV_per_atom_of_its_element": {"Sc 3d": 0.61, "Zr 4d": 1.15, "Ru 4d": 0.27, "Zn 3d": 0.025}}, "structure": {"cell": {"a": 3.275, "c": 6.617}, "sites": [["Sc", "1a", 0, 0, 0], ["Zr", "1a", 0, 0, 0.4777], ["Ru", "1b", 0.5, 0.5, 0.2474], ["Zn", "1b", 0.5, 0.5, 0.744]], "relaxed_in": "r²SCAN", "starting_structure": "a calculated one from the Alexandria database"}, "ground_state": {"method": "r²SCAN", "program": "our DFT code", "energy_above_hull_meV_per_atom": 33, "magnetic_order": "none"}, "notes_on_the_results": {"notes": ["Within 1.5 eV of the Fermi level the density of states, per eV and atom and averaged over about 0.1 eV, is highest (1.40) at the upper end of that range. Within 1.5 eV of the Fermi level it is lowest (0.30) at +0.40 eV."]}, "run_times": {"this_property": ["Our DFT code, r²SCAN single point with density of states (4 atoms, 726 k-points, 4,000-point k-mesh for the density of states): 34 s on 4 vCPUs (AMD EPYC)."]}}